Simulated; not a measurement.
{"formula": "Na6Au7Cd16", "space_group": "Fm-3m", "property": "optical response and colour of a metal", "method": {"name": "r²SCAN", "program": "dft", "known_error": "In our tests on 21 metals, its reflectance near 633 nm missed the measured one by 4 percentage points in the median, but by 19 to 28 in copper, TiN and AuAl₂, and in an earlier test by 38 in VN."}, "notes": ["The spectrum is that of independent particles, without local fields or spin–orbit coupling. The free electrons' damping isn't calculated, but taken as 0.1 eV. The transitions between bands are smeared by 0.1 eV, and their lifetimes, which would smooth peaks and dips, are left out.", "A reflectance is a flat surface's at normal incidence, and the colour is that of its mirror reflection in daylight. They and ε are means over polarisations. The film is free-standing and has that mean ε, and the sunlight is AM1.5G. The sphere is far smaller than the wavelength, and a value for a range is a mean over photon energy.", "r²SCAN puts the filled d bands of Au too high, so any transitions from them begin too low, in a true metal by some tenths of an eV.", "The lowest plasmon is taken as the first energy at which ε₁ rises through zero with an ε₂ under 2, or under 5 if that zero is sharp. The strongest peak of energy loss can lie far higher."], "values": {"unscreened_plasma_energy_of_free_electrons_eV": 3.99, "lowest_plasmon_eV": 7.48, "interband_onset_eV": null, "reflectance_percent": {"450 nm": 78, "550 nm": 74, "633 nm": 75, "650 nm": 75}, "permittivity_at_633_nm": {"ε1": -18, "ε2": 18}, "interband_ε2": {"0.5 eV": 130, "0.75 eV": 72, "1 eV": 38, "1.25 eV": 28, "1.5 eV": 27, "2 eV": 17, "3 eV": 5.0, "5 eV": 2.2}, "plasmonic_quality_−ε1/ε2_at_633_nm": 1.0, "colour_CIELAB": {"L*": 89, "a*": 0, "b*": -2, "C*": 2}, "sunlight_absorbed_by_an_opaque_piece_percent": 23, "daylight_through_a_10_nm_film_percent": 23, "absorption_of_a_small_sphere_in_water_um2_per_um3": {"400 to 700 nm": 14, "700 to 1350 nm": 3.5}, "mean_interband_ε2_from_800_to_2500_nm": 51}, "structure": {"cell": {"a": 13.64}, "sites": [["Na", "24e", 0.2891, 0, 0], ["Au", "4a", 0, 0, 0], ["Au", "24d", 0, 0.25, 0.25], ["Cd", "32f", 0.1191, 0.1191, 0.1191], ["Cd", "32f", 0.3364, 0.3364, 0.3364]], "relaxed_in": "r²SCAN", "starting_structure": "a measured one from the Crystallography Open Database"}, "ground_state": {"method": "r²SCAN", "program": "dft", "energy_above_hull_meV_per_atom": 0, "magnetic_order": "none"}, "notes_on_the_results": {"notes": ["With the transitions between bands, the lowest plasmon lies at 7.48 eV, where the mean ε₁ rises through zero and ε₂, with the free electrons' part, is 1.1.", "The mean ε₂ of the transitions between bands is already over 1 at 0.3 eV, the lowest energy that is looked at, so no onset is given. A clear window, in which it stays under 1 just above the plasmon, is looked for only where the plasmon lies under 5 eV.", "Between 0.5 and 5 eV, a small sphere of it in water absorbs with its most prominent peak at 4.28 eV, where its cross-section for each volume is 190 μm² per μm³ and ε is −3.3 + 2.4i. The sphere's plasmon needs ε₁ near −3.5 and a small ε₂."]}, "run_times": {"this_property": ["r²SCAN single point with independent-particle optics (29 atoms, 5×5×5 k-mesh, 433 bands, k·p interpolation between the k-points): 2.1 min on 16 vCPUs (Intel Xeon)."]}}